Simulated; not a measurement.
{"formula": "Sr2GaAsSe5", "space_group": "Cmc2_1", "property": "Bader charges", "method": {"name": "r²SCAN+rVV10, with Bader's analysis of the density", "program": "our DFT code", "known_error": "In our tests on over 100 crystals, our DFT code's and VASP's mean charges of an element differed by 0.01 e in the median, and by about 0.3 e at most, in perchlorates, where our DFT code's match a calculation with all the electrons."}, "notes": ["Sites are numbered by element in the order of the structure's list, and are given only where an element's atoms differ by 0.05 e or more.", "A Bader charge is not an oxidation state: in a salt it's usually smaller, and in an alloy it also counts how the atoms share the space.", "Our own script averages the atoms' charges, and gives any maximum of the density on a bond between two like atoms of a non-metal or metalloid to those atoms.", "The remaining notes are on the crystal's structure and ground state.", "The gap in r²SCAN+rVV10 is typically 20 to 30% too narrow, by our tests."], "structure": {"cell": {"a": 4.032, "b": 18.259, "c": 12.515}, "sites": [["Sr", "4a", 0, 0.1116, 0], ["Sr", "4a", 0, 0.1283, 0.378], ["Ga", "4a", 0, 0.4358, 0.2418], ["As", "4a", 0, 0.2183, 0.661], ["Se", "4a", 0, 0.0453, 0.6333], ["Se", "4a", 0, 0.2804, 0.0209], ["Se", "4a", 0, 0.3115, 0.3142], ["Se", "4a", 0, 0.3507, 0.6861], ["Se", "4a", 0, 0.4981, 0.905]], "relaxed_in": "r²SCAN+rVV10", "starting_structure": "a calculated one from the Alexandria database"}, "values": {"mean_charges_e": {"Sr": 1.52, "Ga": 1.05, "As": 0.67, "Se": -0.95}, "charges_of_unlike_sites_e": {"Se1": -0.87, "Se2": -0.87, "Se3": -0.87, "Se4": -0.99, "Se5": -1.16}, "mean_basin_volumes_Å3": {"Sr": 19.1, "Ga": 14.2, "As": 18.0, "Se": 32.0}}, "ground_state": {"method": "r²SCAN+rVV10", "program": "our DFT code", "energy_above_hull_meV_per_atom": 16, "magnetic_order": "none"}, "run_times": {"this_property": ["Our DFT code, r²SCAN+rVV10 single point with Bader charges (18 atoms, 80 k-points): 30 s on 16 vCPUs (AMD EPYC)."]}}